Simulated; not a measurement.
{"subject": "A step of wet etching: the Si–N bond of Si(NHSiH₃)(OH)₂–NHSiH₃, attacked in water by OH⁻, with 3 further water molecules", "context": "The cluster is a free molecule that stands for one site of silicon nitride, with no lattice to hold it. The etchant is met in TMAH, KOH and ammonia baths. Clusters and etchants are crossed systematically, so this needn't be a workable etch, and one step's rate isn't a film's etch rate.", "cluster_smiles": "O[Si:1](O)(N[SiH3])[NH:2][SiH3]", "etchant_smiles": "[OH-:3]", "numbered_atoms": "1 is the centre, 2 leaves it, and 3 or an atom like it attacks. Protons on N, O, S and halogens are free to move, so the names are of the starting forms.", "total_charge": -1, "method": {"search": "A learned potential (OrbMol-v2), with a correction for the solvent that we fitted to DFT, searched at random for the complexes, intermediates and saddles, with protons passing directly or by way of the other molecules. It kept only paths on which the named etchant breaks the named bond, though a water may bind the centre too, and which leave the cluster's other bonds whole. So an attack by another of the molecules, on another bond or on a capping group may be faster. Most of that search ran on a quicker network that we taught to copy the potential, which then refined the lowest. All structures are closed shells, so no path by way of radicals, or of the solid's own electrons and holes, was searched.", "structures_and_vibrations": "B3LYP-D4 in PySCF, in a C-PCM continuum of water with SMD's radii (but at least 2 Å for metals), then converged the lowest candidates, followed each saddle downhill to both its ends by relaxations in short steps, and gave the vibrations, by differences of its forces. Its basis is def2-SVP on H to F, and def2-TZVP on heavier atoms without the main groups' f functions, with diffuse functions on N, chalcogens and halogens. Every structure, vibration and energy here is from DFT or beyond. ", "energies": "Final energies are single points by PySCF, in the def2-TZVPD basis with density fitting, in SMD's continuum of water at 25 °C, with SMD18's radii for Br and I and at least 2 Å for each metal. Elements past Kr have def2's scalar-relativistic core potentials, and there is no other relativity, no spin–orbit coupling and no counterpoise correction. The second continuum is C-PCM, with 1.2 times the van der Waals radii (1.32 Å for H, and at least 2.4 Å for metals) and no surface tensions. The values in a vacuum are on the same structures. There most ions with two or more negative charges don't bind their last electrons, which only the basis holds in. CCSD(T) is a composite estimate of its basis limit in a vacuum, with ωB97M-V's solvation energy added: Hartree–Fock in quadruple zeta, MP2's correlation extrapolated from triple and quadruple zeta (both by PySCF), and Psi4's DLPNO-CCSD(T) less its local MP2 in triple zeta, with its normal cut-offs, but for a tight one on pairs and looser ones on triples. The bases are jun-cc-pV(n+d)Z for H, B to F and Al to Cl, cc-pwCVnZ for the d block, and aug-cc-pwCVnZ less its highest diffuse shell for the heavier p block, with core potentials from Cu on. The d block's outer cores and the heavier p block's d shells are correlated, and other cores are frozen. On 14 small reactions of ours, the local approximation was 0.014 eV (0.6% of their mean size) from canonical CCSD(T) on average, and at most 0.04 eV (3%), and bound every complex a little too weakly.", "charges_and_bond_orders": "Charges, Wiberg's bond orders (both in intrinsic atomic orbitals) and frontier levels are ωB97M-V's in SMD. Atoms are numbered by their lines in that point's own structure, and angles are in degrees.", "free_energies": "A free energy adds to each method's energy the zero-point and thermal terms of a rigid rotor and harmonic oscillator, with Grimme's free-rotor entropy for soft modes, at 1 mol/L. Each state is the lowest arrangement that was found for it, with no symmetry number or entropy of conformers, so values are for one bond. Changes of conformer and of hydrogen bonds, the moves of protons away from an intermediate's centre or within the reactants' and products' complexes, and a metal's uptake of water are all taken to be fast.", "barriers_and_rates": "The barrier is the largest rise in free energy along the path, from the separate reactants, their complex, or any intermediate that is reached before that rise's top. B3LYP-D4, with estimated thermal terms, judges which minima off the path are so reached. But where such a minimum seemed deep enough to raise the barrier, and its way in lay within about 30 kJ/mol of that top, ωB97M-V at 25 °C settles it for all methods. Every method's barrier is along the path that is lowest by ωB97M-V, which needn't be its own lowest. Rates are Eyring's, with no tunnelling or recrossing. The continuum is that of pure water at 25 °C at every temperature, which is a rough stand-in for a hot or concentrated bath, and its own entropy is counted in the energy. Bringing molecules together costs a gas's entropy here, so a barrier from the separate reactants probably grows too fast with temperature, by roughly 15 kJ/mol in 100 K, and these rates give no reliable activation energy."}, "known_errors": "These calculations missed their check against measurements, in every method. On 31 measured rates of molecules in water, ωB97M-V's barriers are 13 kJ/mol (17%) off on average, which is over a hundredfold in rate. It orders 49 of 53 clearly different pairs of molecules' rates rightly, but its differences are about as far off as the measured ones are large. Against 19 etch rates of Si, Ge and their compounds, each taken as one site's barrier, it's 27 kJ/mol (30%) off, and orders only 16 of 21 clear pairs rightly, so it doesn't predict selectivities. Its 22 activation energies are 30 kJ/mol (51%) too low on average. No molecule tested an oxidation, fluoride's attack on Si, or any bond of Si or Ge but Si–O, and nothing tested HfO₂, ZrO₂, a low-k film or any III–V compound but AlN. For Si–N bonds, ωB97M-V's barriers are 38 kJ/mol (40%) too low on average against six etch rates of silicon nitride, and they wrongly make it faster than silica in dilute HF. Water's own path also runs in such a bath, so a barrier above water's doesn't mean that this etchant slows the step. In our own tests, three new searches in place of the one, with an earlier and less thorough way of following them up, moved 102 barriers by 4 kJ/mol (6%) on average, 13 of them by over 10, and by at most 26. Converging and vibrating the structures again in a triple-zeta basis on every atom moved 21 smaller cases' barriers by 1.2 kJ/mol (1.4%) on average, and by at most 4. The forces leave out the grid's response. Adding it, on a finer grid, moved 34 structures' free energies by 0.3 kJ/mol on average (0.4% of a typical barrier), and by at most 3.", "separate_reactants": {"about": "The zero of every level is the cluster alone at 1 mol/L, and the etchant together with its waters at 1 mol/L, each in the continuum.", "cluster": {"centre": "Si2", "centre's_charge": 1.86, "centre's_neighbours": [{"atoms": "Si2–N6", "group": "NH(Si), which leaves", "length_ang": 1.708, "bond_order": 0.78, "charge": -1.21, "hydrogen_bonds_accepted": 0}, {"atoms": "Si2–O1", "group": "OH", "length_ang": 1.65, "bond_order": 0.75, "charge": -0.91, "hydrogen_bonds_accepted": 0, "angle_from_the_leaving_atom": 104}, {"atoms": "Si2–O3", "group": "OH", "length_ang": 1.652, "bond_order": 0.73, "charge": -0.91, "hydrogen_bonds_accepted": 0, "angle_from_the_leaving_atom": 115}, {"atoms": "Si2–N4", "group": "NH(Si)", "length_ang": 1.708, "bond_order": 0.77, "charge": -1.21, "hydrogen_bonds_accepted": 0, "angle_from_the_leaving_atom": 110}], "highest_filled_eV": -9.76, "lowest_empty_eV": 0.717}, "etchant_with_its_waters": {"molecules": "OH⁻ + 3 H₂O", "highest_filled_eV": -9.85}}, "mechanism": "associative: the centre takes a new group, and the bond breaks afterwards", "lowest_path_found": [{"point": "the reactants' complex", "molecules": "Si₃H₉N₂O₂⁻ + 4 H₂O", "free_energy_at_25_C_kJ_per_mol": {"ωB97M-V": -13.1, "PBE0-D3(BJ)": -14.9, "r²SCAN-D4": -17.4, "LC-ωPBE-D3(BJ)": -10.2, "ωB97M-V in C-PCM": -13.0}, "energy_without_thermal_terms_by_ωB97M-V_kJ_per_mol": -81.1, "centre": "Si2", "centre's_charge": 1.8, "centre's_neighbours": [{"atoms": "Si2–N6", "group": "NH(Si), which leaves", "length_ang": 1.73, "bond_order": 0.74, "charge": -1.2, "hydrogen_bonds_accepted": 0}, {"atoms": "Si2–O1", "group": "OH", "length_ang": 1.661, "bond_order": 0.73, "charge": -0.94, "hydrogen_bonds_accepted": 0, "angle_from_the_leaving_atom": 104}, {"atoms": "Si2–O3", "group": "O", "length_ang": 1.605, "bond_order": 0.88, "charge": -1.03, "hydrogen_bonds_accepted": 3, "angle_from_the_leaving_atom": 116}, {"atoms": "Si2–N4", "group": "NH(Si)", "length_ang": 1.735, "bond_order": 0.71, "charge": -1.2, "hydrogen_bonds_accepted": 0, "angle_from_the_leaving_atom": 105}]}, {"point": "saddle 1", "what": "Between the two ends of its descents, Si2–O11 forms.", "unstable_mode_per_cm": "178i", "that_mode_mostly_changes": ["Si2–O11"], "free_energy_at_25_C_kJ_per_mol": {"ωB97M-V": 50.7, "PBE0-D3(BJ)": 55.2, "r²SCAN-D4": 47.4, "LC-ωPBE-D3(BJ)": 58.8, "ωB97M-V in C-PCM": 43.6}, "energy_without_thermal_terms_by_ωB97M-V_kJ_per_mol": -31.1, "centre": "Si2", "centre's_charge": 1.79, "centre's_neighbours": [{"atoms": "Si2–N6", "group": "NH(Si), which leaves", "length_ang": 1.725, "bond_order": 0.76, "charge": -1.18, "hydrogen_bonds_accepted": 0}, {"atoms": "Si2–O1", "group": "OH", "length_ang": 1.669, "bond_order": 0.72, "charge": -0.92, "hydrogen_bonds_accepted": 0, "angle_from_the_leaving_atom": 119}, {"atoms": "Si2–O3", "group": "OH", "length_ang": 1.668, "bond_order": 0.69, "charge": -0.89, "hydrogen_bonds_accepted": 1, "angle_from_the_leaving_atom": 117}, {"atoms": "Si2–N4", "group": "NH(Si)", "length_ang": 1.759, "bond_order": 0.67, "charge": -1.19, "hydrogen_bonds_accepted": 0, "angle_from_the_leaving_atom": 100}, {"atoms": "Si2–O11", "group": "OH", "length_ang": 2.345, "bond_order": 0.23, "charge": -0.9, "hydrogen_bonds_accepted": 2, "angle_from_the_leaving_atom": 83}]}, {"point": "intermediate 1", "what": "an adduct", "molecules": "Si₃H₁₁N₂O₃⁻ + 3 H₂O", "free_energy_at_25_C_kJ_per_mol": {"ωB97M-V": 15.5, "PBE0-D3(BJ)": 23.0, "r²SCAN-D4": 15.7, "LC-ωPBE-D3(BJ)": 23.7, "ωB97M-V in C-PCM": 13.0}, "energy_without_thermal_terms_by_ωB97M-V_kJ_per_mol": -76.9, "centre": "Si2", "centre's_charge": 1.77, "centre's_neighbours": [{"atoms": "Si2–N6", "group": "NH(Si), which leaves", "length_ang": 1.769, "bond_order": 0.68, "charge": -1.17, "hydrogen_bonds_accepted": 1}, {"atoms": "Si2–O1", "group": "OH", "length_ang": 1.724, "bond_order": 0.63, "charge": -0.88, "hydrogen_bonds_accepted": 1, "angle_from_the_leaving_atom": 118}, {"atoms": "Si2–O3", "group": "OH", "length_ang": 1.782, "bond_order": 0.52, "charge": -0.91, "hydrogen_bonds_accepted": 0, "angle_from_the_leaving_atom": 90}, {"atoms": "Si2–N4", "group": "NH(Si)", "length_ang": 1.75, "bond_order": 0.73, "charge": -1.18, "hydrogen_bonds_accepted": 0, "angle_from_the_leaving_atom": 123}, {"atoms": "Si2–O8", "group": "OH", "length_ang": 1.8, "bond_order": 0.54, "charge": -0.92, "hydrogen_bonds_accepted": 1, "angle_from_the_leaving_atom": 89}]}, {"point": "saddle 2", "what": "Between the two ends of its descents, H28 moves from O9 to N6.", "unstable_mode_per_cm": "1079i", "that_mode_mostly_changes": ["O9–H28", "N6–H28"], "free_energy_at_25_C_kJ_per_mol": {"ωB97M-V": 49.5, "PBE0-D3(BJ)": 49.1, "r²SCAN-D4": 37.6, "LC-ωPBE-D3(BJ)": 53.5, "ωB97M-V in C-PCM": 46.8}, "energy_without_thermal_terms_by_ωB97M-V_kJ_per_mol": -32.9, "centre": "Si2", "centre's_charge": 1.78, "centre's_neighbours": [{"atoms": "Si2–N6", "group": "NH₂(Si), which leaves", "length_ang": 1.951, "bond_order": 0.48, "charge": -1.05, "hydrogen_bonds_accepted": 0}, {"atoms": "Si2–O1", "group": "OH", "length_ang": 1.709, "bond_order": 0.63, "charge": -0.88, "hydrogen_bonds_accepted": 1, "angle_from_the_leaving_atom": 85}, {"atoms": "Si2–O3", "group": "OH", "length_ang": 1.773, "bond_order": 0.55, "charge": -0.94, "hydrogen_bonds_accepted": 0, "angle_from_the_leaving_atom": 174}, {"atoms": "Si2–N4", "group": "NH(Si)", "length_ang": 1.748, "bond_order": 0.72, "charge": -1.18, "hydrogen_bonds_accepted": 0, "angle_from_the_leaving_atom": 92}, {"atoms": "Si2–O8", "group": "OH", "length_ang": 1.682, "bond_order": 0.71, "charge": -0.94, "hydrogen_bonds_accepted": 0, "angle_from_the_leaving_atom": 92}], "other_changing_bonds": [{"atoms": "N6–H28", "length_ang": 1.283, "bond_order": 0.45}, {"atoms": "O9–H28", "length_ang": 1.246, "bond_order": 0.41}]}, {"point": "intermediate 2", "what": "an adduct", "molecules": "Si₃H₁₂N₂O₃ + OH⁻ + 2 H₂O", "free_energy_at_25_C_kJ_per_mol": {"ωB97M-V": 33.0, "PBE0-D3(BJ)": 39.5, "r²SCAN-D4": 29.3, "LC-ωPBE-D3(BJ)": 39.6, "ωB97M-V in C-PCM": 33.2}, "energy_without_thermal_terms_by_ωB97M-V_kJ_per_mol": -48.2, "note": "It's the same molecule as intermediate 3, but for its conformer and any protons away from the centre, with a like group named as the one that leaves. So no saddle need be crossed between them.", "centre": "Si2", "centre's_charge": 1.8, "centre's_neighbours": [{"atoms": "Si2–N6", "group": "NH₂(Si), which leaves", "length_ang": 2.19, "bond_order": 0.31, "charge": -0.95, "hydrogen_bonds_accepted": 0}, {"atoms": "Si2–O1", "group": "OH", "length_ang": 1.692, "bond_order": 0.65, "charge": -0.89, "hydrogen_bonds_accepted": 1, "angle_from_the_leaving_atom": 82}, {"atoms": "Si2–O3", "group": "OH", "length_ang": 1.724, "bond_order": 0.61, "charge": -0.93, "hydrogen_bonds_accepted": 0, "angle_from_the_leaving_atom": 177}, {"atoms": "Si2–N4", "group": "NH(Si)", "length_ang": 1.732, "bond_order": 0.75, "charge": -1.18, "hydrogen_bonds_accepted": 0, "angle_from_the_leaving_atom": 86}, {"atoms": "Si2–O8", "group": "OH", "length_ang": 1.654, "bond_order": 0.76, "charge": -0.96, "hydrogen_bonds_accepted": 0, "angle_from_the_leaving_atom": 87}], "imaginary_modes_counted_as_real_per_cm": ["17i"]}, {"point": "saddle 3", "what": "Between the two ends of its descents, Si2–N6 breaks and H12 moves from O1 to O10.", "unstable_mode_per_cm": "110i", "that_mode_mostly_changes": ["Si2–N6"], "free_energy_at_25_C_kJ_per_mol": {"ωB97M-V": 33.6, "PBE0-D3(BJ)": 39.8, "r²SCAN-D4": 29.8, "LC-ωPBE-D3(BJ)": 41.3, "ωB97M-V in C-PCM": 32.1}, "energy_without_thermal_terms_by_ωB97M-V_kJ_per_mol": -44.2, "centre": "Si2", "centre's_charge": 1.82, "centre's_neighbours": [{"atoms": "Si2–N6", "group": "NH₂(Si), which leaves", "length_ang": 2.345, "bond_order": 0.23, "charge": -0.97, "hydrogen_bonds_accepted": 0}, {"atoms": "Si2–O1", "group": "OH", "length_ang": 1.643, "bond_order": 0.78, "charge": -0.96, "hydrogen_bonds_accepted": 0, "angle_from_the_leaving_atom": 84}, {"atoms": "Si2–O3", "group": "OH", "length_ang": 1.707, "bond_order": 0.63, "charge": -0.93, "hydrogen_bonds_accepted": 0, "angle_from_the_leaving_atom": 177}, {"atoms": "Si2–N4", "group": "NH(Si)", "length_ang": 1.725, "bond_order": 0.76, "charge": -1.18, "hydrogen_bonds_accepted": 0, "angle_from_the_leaving_atom": 84}, {"atoms": "Si2–O11", "group": "OH", "length_ang": 1.686, "bond_order": 0.67, "charge": -0.88, "hydrogen_bonds_accepted": 1, "angle_from_the_leaving_atom": 79}], "other_changing_bonds": [{"atoms": "O10–H12", "length_ang": 1.565, "bond_order": 0.18}]}, {"point": "the products' complex", "molecules": "Si₂H₆NO₃⁻ + SiH₅N + 3 H₂O", "free_energy_at_25_C_kJ_per_mol": {"ωB97M-V": -33.9, "PBE0-D3(BJ)": -35.1, "r²SCAN-D4": -41.4, "LC-ωPBE-D3(BJ)": -28.0, "ωB97M-V in C-PCM": -34.2}, "energy_without_thermal_terms_by_ωB97M-V_kJ_per_mol": -109.8, "centre": "Si2", "centre's_charge": 1.83, "centre's_neighbours": [{"atoms": "Si2–N6", "group": "NH₂(Si), which leaves", "length_ang": 3.624, "bond_order": 0, "charge": -1.02, "hydrogen_bonds_accepted": 1}, {"atoms": "Si2–O1", "group": "OH", "length_ang": 1.657, "bond_order": 0.73, "charge": -0.95, "hydrogen_bonds_accepted": 0}, {"atoms": "Si2–O3", "group": "OH", "length_ang": 1.662, "bond_order": 0.72, "charge": -0.95, "hydrogen_bonds_accepted": 0}, {"atoms": "Si2–N4", "group": "NH(Si)", "length_ang": 1.738, "bond_order": 0.69, "charge": -1.21, "hydrogen_bonds_accepted": 0}, {"atoms": "Si2–O8", "group": "O", "length_ang": 1.597, "bond_order": 0.92, "charge": -1.09, "hydrogen_bonds_accepted": 2}]}], "barrier": {"at_25_C_kJ_per_mol": {"ωB97M-V": 63.8, "PBE0-D3(BJ)": 70.2, "r²SCAN-D4": 64.8, "LC-ωPBE-D3(BJ)": 68.9, "ωB97M-V in C-PCM": 59.8}, "range_over_the_methods_kJ_per_mol": 10.4, "that_range_as_percent_of_ωB97M-V's_barrier": 16, "by_ωB97M-V_it_runs": "from the reactants' complex to saddle 1", "its_parts_by_ωB97M-V_kJ_per_mol": {"energy_in_a_vacuum": 22.3, "the_continuum": 27.7, "zero_point_energy": 3.4, "thermal_enthalpy": -6.8, "minus_T_times_entropy": 17.0}, "the_same_rise_by_the_structures'_B3LYP-D4_kJ_per_mol": 77.8}, "rates": [{"celsius": 25, "barrier_by_ωB97M-V_kJ_per_mol": 63.8, "log10_of_the_rate_per_second_with_1_mol_per_L_of_etchant": {"ωB97M-V": 1.6, "PBE0-D3(BJ)": 0.5, "r²SCAN-D4": 1.4, "LC-ωPBE-D3(BJ)": 0.7, "ωB97M-V in C-PCM": 2.3}, "log10_of_the_dilute_rate_constant_from_the_separate_reactants_by_ωB97M-V_L_per_mol_s": 3.9}, {"celsius": 80, "barrier_by_ωB97M-V_kJ_per_mol": 66.1, "log10_of_the_rate_per_second_with_1_mol_per_L_of_etchant": {"ωB97M-V": 3.1, "PBE0-D3(BJ)": 2.1, "r²SCAN-D4": 2.9, "LC-ωPBE-D3(BJ)": 2.3, "ωB97M-V in C-PCM": 3.6}}], "another_path": {"mechanism": "associative: the centre takes a new group, and the bond breaks afterwards", "points": ["the reactants' complex", "saddle 1", "intermediate 1", {"point": "saddle 4", "what": "Between the two ends of its descents, H14 moves from O10 to N4.", "unstable_mode_per_cm": "1057i", "that_mode_mostly_changes": ["O10–H14", "N4–H14"], "free_energy_at_25_C_kJ_per_mol": {"ωB97M-V": 49.4, "PBE0-D3(BJ)": 48.5, "r²SCAN-D4": 39.7, "LC-ωPBE-D3(BJ)": 51.5, "ωB97M-V in C-PCM": 51.1}, "energy_without_thermal_terms_by_ωB97M-V_kJ_per_mol": -27.6, "centre": "Si2", "centre's_charge": 1.79, "centre's_neighbours": [{"atoms": "Si2–N6", "group": "NH(Si), which leaves", "length_ang": 1.745, "bond_order": 0.73, "charge": -1.18, "hydrogen_bonds_accepted": 0}, {"atoms": "Si2–O1", "group": "OH", "length_ang": 1.708, "bond_order": 0.65, "charge": -0.89, "hydrogen_bonds_accepted": 1, "angle_from_the_leaving_atom": 121}, {"atoms": "Si2–O3", "group": "OH", "length_ang": 1.695, "bond_order": 0.67, "charge": -0.91, "hydrogen_bonds_accepted": 0, "angle_from_the_leaving_atom": 121}, {"atoms": "Si2–N4", "group": "NH₂(Si)", "length_ang": 1.933, "bond_order": 0.49, "charge": -1.05, "hydrogen_bonds_accepted": 0, "angle_from_the_leaving_atom": 91}, {"atoms": "Si2–O8", "group": "OH", "length_ang": 1.779, "bond_order": 0.56, "charge": -0.94, "hydrogen_bonds_accepted": 0, "angle_from_the_leaving_atom": 92}], "other_changing_bonds": [{"atoms": "N4–H14", "length_ang": 1.277, "bond_order": 0.45}, {"atoms": "O10–H14", "length_ang": 1.25, "bond_order": 0.4}]}, {"point": "intermediate 3", "what": "an adduct", "molecules": "Si₃H₁₂N₂O₃ + OH⁻ + 2 H₂O", "free_energy_at_25_C_kJ_per_mol": {"ωB97M-V": 35.4, "PBE0-D3(BJ)": 39.4, "r²SCAN-D4": 29.5, "LC-ωPBE-D3(BJ)": 40.7, "ωB97M-V in C-PCM": 34.3}, "energy_without_thermal_terms_by_ωB97M-V_kJ_per_mol": -47.6, "note": "It's the same molecule as intermediate 2, but for its conformer and any protons away from the centre, with a like group named as the one that leaves. So no saddle need be crossed between them.", "centre": "Si2", "centre's_charge": 1.8, "centre's_neighbours": [{"atoms": "Si2–N6", "group": "NH(Si), which leaves", "length_ang": 1.741, "bond_order": 0.72, "charge": -1.19, "hydrogen_bonds_accepted": 0}, {"atoms": "Si2–O1", "group": "OH", "length_ang": 1.745, "bond_order": 0.58, "charge": -0.94, "hydrogen_bonds_accepted": 0, "angle_from_the_leaving_atom": 94}, {"atoms": "Si2–O3", "group": "OH", "length_ang": 1.656, "bond_order": 0.76, "charge": -0.96, "hydrogen_bonds_accepted": 0, "angle_from_the_leaving_atom": 120}, {"atoms": "Si2–N4", "group": "NH₂(Si)", "length_ang": 2.093, "bond_order": 0.35, "charge": -0.95, "hydrogen_bonds_accepted": 0, "angle_from_the_leaving_atom": 88}, {"atoms": "Si2–O8", "group": "OH", "length_ang": 1.691, "bond_order": 0.67, "charge": -0.91, "hydrogen_bonds_accepted": 0, "angle_from_the_leaving_atom": 120}]}, "intermediate 2", "saddle 3", "the products' complex"], "barrier_at_25_C_kJ_per_mol": {"ωB97M-V": 63.8, "PBE0-D3(BJ)": 70.2, "r²SCAN-D4": 64.8, "LC-ωPBE-D3(BJ)": 68.9, "ωB97M-V in C-PCM": 64.1}}, "net_reaction": {"about": "That bond's reaction with the neutral reagent, between separate molecules in the continuum with no explicit water, each at 1 mol/L but for water, which is pure. Against eight measured equilibria, ωB97M-V's net reactions are 28 kJ/mol (109%) too favourable for the four in which HF replaces a borate's OH, and 6 (47%) off on average for the rest.", "smiles": "O + O[Si](O)(N[SiH3])N[SiH3] >> N[SiH3] + O[Si](O)(O)N[SiH3]", "free_energy_at_25_C_kJ_per_mol": {"ωB97M-V": -35.9, "PBE0-D3(BJ)": -32.6, "r²SCAN-D4": -39.0, "LC-ωPBE-D3(BJ)": -30.7, "CCSD(T)": -35.3, "ωB97M-V in C-PCM": -40.0}, "energy_without_thermal_terms_by_ωB97M-V_kJ_per_mol": -22.2}, "other_saddles_or_held_points": {"about": "These are the structures' own B3LYP-D4 energies, with no thermal terms, above the reactants' complex. None is on the paths above.", "list": [{"between": ["the products' complex", "intermediate 1"], "is_a_saddle": true, "energy_kJ_per_mol": 77.4, "changing_bonds_ang": ["Si–N 1.97", "N–H 1.23", "O–H 1.30"]}]}, "starts_in_the_search": 9508, "series": ["Si(OH)–NHSiH₃, with OH or NHSiH₃ on the centre, in which what changes is the number of NHSiH₃ groups on the centre", "Si(NHSiH₃)(OH)₂–NHSiH₃ with each etchant"], "structures_ang": {"the separate cluster": ["O 1.106 1.674 -1.715", "Si 0.167 0.816 -0.665", "O -0.962 1.800 0.033", "N 0.983 0.200 0.704", "Si 0.586 0.372 2.384", "N -0.464 -0.460 -1.607", "Si -0.858 -2.058 -1.063", "H 1.444 2.533 -1.421", "H -1.684 2.144 -0.513", "H 1.817 -0.357 0.514", "H -0.804 -0.066 2.664", "H 0.715 1.774 2.861", "H 1.528 -0.479 3.150", "H -0.614 -0.278 -2.601", "H -1.700 -2.701 -2.101", "H 0.344 -2.906 -0.843", "H -1.604 -2.008 0.219"], "the reactants' complex": ["O 1.261 1.494 1.134", "Si 0.734 0.087 0.427", "O -0.868 0.025 0.353", "N 1.346 -0.090 -1.187", "Si 0.445 -0.444 -2.612", "N 1.492 -1.169 1.344", "Si 2.198 -2.609 0.715", "O -2.124 2.037 -0.742", "O -0.306 3.676 0.456", "O -2.044 -2.322 0.064", "O -2.148 0.619 2.613", "H -1.700 -2.682 -0.766", "H -0.731 4.088 1.223", "H 2.347 0.048 -1.323", "H 1.405 -0.621 -3.732", "H -0.508 0.635 -2.992", "H -0.357 -1.690 -2.478", "H 0.730 2.299 0.927", "H 1.295 -3.326 -0.223", "H 2.501 -3.511 1.856", "H 3.468 -2.366 -0.024", "H -1.983 1.991 -1.699", "H -1.654 1.222 -0.367", "H -1.029 3.174 -0.002", "H -1.583 -1.435 0.160", "H -1.991 1.565 2.747", "H -1.655 0.400 1.769", "H 1.460 -1.094 2.361"], "saddle 1": ["O 0.454 1.807 0.838", "Si 0.574 0.288 0.157", "O -0.662 -0.788 0.467", "N 1.749 -0.399 1.271", "Si 1.694 -1.933 2.036", "N 1.424 0.104 -1.333", "Si 2.989 -0.607 -1.483", "O -3.011 2.317 0.155", "O -2.315 -0.892 -1.792", "O -2.649 0.364 2.124", "O -1.064 1.259 -1.213", "H -0.169 2.340 0.319", "H -1.297 -0.949 -0.266", "H 2.468 0.235 1.618", "H 0.664 -2.056 3.108", "H 3.014 -2.188 2.676", "H 1.429 -3.028 1.067", "H -1.926 -0.114 1.666", "H 3.342 -0.553 -2.929", "H 3.055 -2.031 -1.064", "H 4.052 0.120 -0.740", "H -2.269 1.940 -0.430", "H -3.247 -0.761 -1.564", "H -3.826 2.198 -0.354", "H -2.865 1.084 1.488", "H -1.880 0.030 -1.695", "H -0.710 1.800 -1.933", "H 0.980 0.414 -2.193"], "intermediate 1": ["O 0.451 1.643 0.047", "Si 0.671 -0.023 -0.339", "O -0.711 0.086 -1.459", "N 1.680 -0.453 -1.702", "Si 1.229 -0.366 -3.358", "N -0.209 -1.223 0.618", "Si -1.554 -2.096 -0.027", "O 2.036 -0.151 0.828", "O -1.459 0.365 2.701", "O -1.916 2.561 0.992", "O 1.314 0.697 3.339", "H 1.059 1.942 0.738", "H -1.334 0.799 -1.267", "H 2.636 -0.746 -1.512", "H 2.455 -0.693 -4.148", "H 0.191 -1.340 -3.791", "H 0.788 0.981 -3.813", "H 0.344 -1.732 1.308", "H -1.335 -2.734 -1.352", "H -1.823 -3.211 0.931", "H -2.803 -1.297 -0.095", "H 2.826 0.333 0.548", "H -1.077 -0.200 1.985", "H -1.740 1.172 2.215", "H -2.609 2.378 0.341", "H -1.073 2.260 0.562", "H 1.624 0.385 2.451", "H 0.337 0.663 3.258"], "saddle 2": ["O 0.698 0.000 -1.692", "Si -0.020 0.856 -0.398", "O 0.381 2.380 -1.210", "N -1.723 1.245 -0.438", "Si -2.396 2.660 -1.150", "N -0.384 -0.911 0.344", "Si -1.027 -2.138 -0.742", "O 0.892 1.305 0.942", "O 1.649 -1.933 1.447", "O 2.973 -1.444 -0.875", "O 1.175 -0.198 3.361", "H 1.003 0.602 -2.386", "H 0.600 3.089 -0.592", "H -2.398 0.588 -0.054", "H -1.965 3.939 -0.523", "H -3.873 2.571 -0.952", "H -2.176 2.789 -2.616", "H -1.012 -0.803 1.148", "H -1.823 -3.104 0.063", "H -1.918 -1.585 -1.790", "H 0.081 -2.881 -1.382", "H 0.897 0.744 1.743", "H 1.441 -0.942 2.740", "H 1.444 -2.860 1.636", "H 2.226 -0.943 -1.268", "H 2.601 -1.702 0.008", "H 2.003 0.117 3.753", "H 0.650 -1.442 0.886"], "intermediate 2": ["O 0.754 -0.671 -1.447", "Si -0.114 0.716 -1.014", "O 0.138 1.598 -2.474", "N -1.832 0.757 -1.222", "Si -2.675 1.647 -2.440", "N -0.514 -0.485 0.773", "Si -0.711 -2.237 0.565", "O 0.696 1.756 -0.014", "O 1.844 0.634 2.059", "O 3.090 -0.847 0.227", "O 1.450 -1.450 3.620", "H 1.074 -0.628 -2.361", "H 0.922 2.164 -2.467", "H -2.437 0.249 -0.583", "H -2.420 3.110 -2.404", "H -4.126 1.444 -2.171", "H -2.420 1.180 -3.828", "H -1.325 -0.065 1.237", "H -1.544 -2.491 -0.629", "H 0.616 -2.869 0.446", "H -1.410 -2.797 1.750", "H 1.132 1.378 0.820", "H 0.562 -1.338 3.988", "H 2.309 1.304 2.579", "H 2.715 -0.275 0.960", "H 2.354 -0.882 -0.416", "H 1.596 -0.630 3.045", "H 0.276 -0.273 1.402"], "saddle 3": ["O 0.504 -1.275 -0.727", "Si -0.782 -0.252 -0.695", "O -1.974 -1.294 -1.333", "N -1.017 0.949 -1.911", "Si -2.029 0.795 -3.303", "N 0.755 1.279 0.193", "Si 0.100 2.609 1.143", "O 2.631 -3.682 1.449", "O 0.314 -0.887 2.923", "O 2.276 -1.107 1.137", "O -1.439 0.006 0.835", "H 1.257 -1.172 -0.049", "H -1.812 -2.236 -1.189", "H -0.513 1.829 -1.854", "H -1.661 -0.341 -4.188", "H -3.475 0.663 -2.987", "H -1.857 2.049 -4.087", "H 1.332 1.591 -0.593", "H 1.079 3.726 1.233", "H -1.121 3.130 0.485", "H -0.203 2.133 2.507", "H 2.512 -2.679 1.342", "H 1.123 -0.939 2.339", "H 2.198 -3.894 2.289", "H 3.123 -0.647 1.055", "H -0.375 -0.571 2.305", "H -2.300 -0.427 0.939", "H 1.356 0.644 0.743"], "the products' complex": ["O 1.140 -1.755 1.169", "Si 0.795 -0.140 1.036", "O 1.926 0.505 2.069", "N 1.103 0.357 -0.601", "Si 0.125 1.367 -1.595", "N -0.446 -3.048 -0.735", "Si 0.200 -2.767 -2.325", "O -0.705 0.274 1.394", "O -1.181 2.754 1.957", "O -2.607 -1.041 0.144", "O 1.454 3.219 2.433", "H 0.626 -2.303 0.515", "H 1.834 1.472 2.233", "H 2.001 0.088 -1.002", "H -0.028 2.749 -1.059", "H -1.252 0.840 -1.780", "H 0.769 1.468 -2.931", "H -0.563 -4.022 -0.451", "H -0.112 -3.883 -3.260", "H -0.382 -1.517 -2.860", "H 1.679 -2.639 -2.276", "H -1.880 -0.520 0.614", "H -1.028 1.776 1.711", "H -1.449 3.184 1.131", "H -2.756 -0.557 -0.682", "H -1.296 -2.521 -0.496", "H 0.472 3.154 2.295", "H 1.562 3.507 3.352"], "saddle 4": ["O 1.059 0.271 -1.987", "Si 1.216 0.689 -0.338", "O 2.617 0.194 0.478", "N 0.449 -1.040 0.056", "Si 0.764 -1.755 1.632", "N -0.079 1.485 0.519", "Si -0.125 3.132 1.015", "O 2.007 2.238 -0.710", "O -2.451 -3.787 -0.058", "O -2.032 -1.179 -0.389", "O -1.586 -0.128 -2.835", "H 1.479 0.912 -2.578", "H 3.294 0.885 0.497", "H -0.812 -1.065 -0.145", "H 2.092 -2.408 1.710", "H 0.643 -0.720 2.683", "H -0.259 -2.802 1.900", "H -2.512 -0.616 0.236", "H -1.371 3.312 1.812", "H 1.014 3.540 1.881", "H -0.184 4.103 -0.112", "H 1.545 2.797 -1.349", "H -1.861 -4.033 0.670", "H -1.883 -0.505 -1.964", "H -2.315 -2.798 -0.161", "H -0.851 0.917 0.860", "H -0.637 0.049 -2.657", "H 0.782 -1.688 -0.666"], "intermediate 3": ["O 1.885 -1.675 -1.422", "Si 0.835 -0.476 -0.712", "O 1.579 -0.485 0.767", "N -0.408 1.080 -0.069", "Si -1.276 1.992 -1.328", "N -0.602 -1.428 -0.956", "Si -0.646 -2.958 -1.747", "O 1.287 0.684 -1.857", "O 1.155 2.873 1.845", "O -1.873 -0.118 2.312", "O 0.541 0.593 2.909", "H 2.240 -2.304 -0.780", "H 1.165 -0.066 1.591", "H 0.193 1.737 0.456", "H -1.662 1.096 -2.436", "H -0.414 3.095 -1.800", "H -2.509 2.564 -0.729", "H -1.838 -1.056 2.075", "H -0.208 -2.923 -3.167", "H 0.139 -4.024 -1.068", "H -2.071 -3.398 -1.740", "H 1.948 0.343 -2.476", "H 2.093 2.837 1.608", "H 0.958 0.294 3.728", "H -0.932 0.110 2.630", "H -1.504 -1.093 -0.625", "H 0.976 2.006 2.347", "H -1.053 0.702 0.643"]}, "run_times": ["search by a learned potential (OrbMol-v2) plus a model of solvation (28 atoms): 1,158 s on 32 vCPUs (AMD EPYC).", "convergence of saddles, with the descents to their ends, by B3LYP-D4 in C-PCM water, in PySCF, 5 runs (28 atoms): 489 to 954 s each on 8 vCPUs (AMD EPYC, Intel Xeon).", "relaxation of the lowest candidates by B3LYP-D4 in C-PCM water, in PySCF, 6 runs (17 to 28 atoms): 159 to 473 s each on 8 vCPUs (AMD EPYC, Intel Xeon).", "vibrations by B3LYP-D4 in C-PCM water, in PySCF, 9 runs (28 atoms): 455 to 621 s each on 32 vCPUs (AMD EPYC, Intel Xeon).", "def2-TZVPD single points in PySCF, in four functionals in SMD water, and in ωB97M-V also in C-PCM and a vacuum, 15 runs (3 to 28 atoms): 18 to 1,190 s each on 4 vCPUs (AMD EPYC, Intel Xeon).", "search by a learned potential (OrbMol-v2) plus a model of solvation, 4 runs (11 to 17 atoms): 147 to 298 s each on 16 vCPUs (AMD EPYC, Intel Xeon).", "vibrations by B3LYP-D4 in C-PCM water, in PySCF (17 atoms): 153 s on 16 vCPUs (AMD EPYC).", "relaxation of the lowest candidates by B3LYP-D4 in C-PCM water, in PySCF, 4 runs (3 to 13 atoms): 17 to 172 s each on 4 vCPUs (AMD EPYC).", "vibrations by B3LYP-D4 in C-PCM water, in PySCF, 4 runs (3 to 13 atoms): 7 to 272 s each on 4 vCPUs (AMD EPYC).", "search by a learned potential (OrbMol-v2) plus a model of solvation, 2 runs (3 to 7 atoms): 10 to 22 s each on 4 vCPUs (AMD EPYC)."]}